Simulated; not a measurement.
{"formula": "CsInTe2", "space_group": "C2/c", "property": "relaxed structure and ground state", "method": {"name": "PBE", "program": "VASP 6.6.1", "in_general": "The crystal is relaxed with density functional theory in VASP, a plane-wave PAW code, using PBE, a GGA functional, with spin. DFT starts from a learned potential's guess (PET-MAD or PET-OMat) where that lies near the starting structure, and from the starting structure too where the guess goes far. A few collinear magnetic orders are tried wherever a moment survives, and the relaxation keeps the starting symmetry unless such an order lowers it. All this is at 0 K, for perfectly ordered crystals, without zero-point energy, spin–orbit coupling, a Hubbard U or long-range dispersion forces. VASP gives the energies, forces and stresses, and our own optimiser moves the atoms and the cell, with the stress corrected for the finite cutoff.", "caveats": ["Spin–orbit coupling, which is left out, may narrow this gap. In our tests on 257 tellurides, pooled over methods from PBE and r²SCAN to hybrids and G₀W₀, it took 0.2 eV off the gap in the median, and up to 0.6."]}, "values": {"volume_Å3_per_atom": 45.74, "density_g_per_cm3": 4.56, "formation_energy_eV_per_atom": -0.752, "band_gap_eV": 1.34, "least_direct_gap_eV": 1.34, "magnetic_order": "none"}, "structure": {"cell": {"a": 12.673, "b": 12.673, "c": 18.498, "beta": 99.84}, "sites": [["Cs", "8f", 0.0359, 0.1868, 0.3975], ["Cs", "8f", 0.2164, 0.4367, 0.1136], ["In", "8f", 0.103, 0.1879, 0.6656], ["In", "8f", 0.1456, 0.4368, 0.833], ["Te", "4e", 0, 0.4224, 0.25], ["Te", "4e", 0, 0.9522, 0.25], ["Te", "8f", 0.0464, 0.3125, 0.9295], ["Te", "8f", 0.2048, 0.0611, 0.5706], ["Te", "8f", 0.2353, 0.1876, 0.251]], "relaxed_in": "PBE", "starting_structure": "a measured one from the Crystallography Open Database", "before_relaxation": {"space_group": "C2/c", "cell": {"a": 12.355, "b": 12.362, "c": 18.105, "beta": 99.89}, "sites": [["Cs", "8f", 0.0361, 0.1874, 0.3966], ["Cs", "8f", 0.2154, 0.4372, 0.1108], ["In", "8f", 0.1031, 0.1877, 0.6654], ["In", "8f", 0.1458, 0.4369, 0.8336], ["Te", "4e", 0, 0.4222, 0.25], ["Te", "4e", 0, 0.9527, 0.25], ["Te", "8f", 0.0461, 0.3127, 0.9304], ["Te", "8f", 0.2049, 0.0614, 0.5698], ["Te", "8f", 0.235, 0.1878, 0.2507]]}}, "measured": ["Measured at an unlisted temperature: a = 12.355 Å, b = 12.362 Å, c = 18.105 Å and β = 99.89° (Lin et al., Inorganic Chemistry, 2013; COD 4336326). The relaxed volume is 7.5% larger. In the measured cell, the relaxed fractional coordinates put every atom within 0.05 Å of its measured place."], "notes_on_the_results": {"notes": ["Relaxed CsInTe₂: space group C2/c, 32 atoms in the primitive cell, 45.74 Å³ per atom, 4.56 g/cm³", "Neighbours: Cs1 has 8 Te at 3.87 to 4.55 Å and 2 Cs at 4.48 and 4.49 Å. Cs2 has 8 Te (6 at 4.03 to 4.04 and 2 at 4.52 to 4.57 Å), 2 Cs at 4.48 and 4.49 Å and 2 In at 4.59 and 4.61 Å. In1 and In2 have 4 Te at 2.82 to 2.85 Å [InTe₄ tetrahedron, angles 103 to 114°]. Te1, Te2 and Te5 have 2 In at 2.82 to 2.83 Å (102° apart) and 4 Cs at 4.01 to 4.04 Å. Te3 has 2 In at 2.83 Å (104° apart) and 4 Cs (2 at 3.87 to 4.03 and 2 at 4.52 to 4.57 Å). Te4 has 2 In at 2.84 and 2.85 Å (104° apart) and 4 Cs at 3.88 to 4.55 Å.", "Formation energy: −0.752 eV per atom, from bcc Cs (space group Im-3m), tetragonal In (space group I4/mmm) and trigonal Te (space group P3_121).", "Magnetism: no moments survive from a start with parallel spins.", "Band gap (PBE): 1.34 eV, direct, at Γ. Spin–orbit coupling, which is left out, may narrow this gap. In our tests on 257 tellurides, pooled over methods from PBE and r²SCAN to hybrids and G₀W₀, it took 0.2 eV off the gap in the median, and up to 0.6."]}, "run_times": {"this_calculation": ["The learned potential PET-MAD, first guess at the structure, which DFT may not use (32 atoms): 13 s on 4 vCPUs (AMD EPYC).", "VASP, PBE single point (32 atoms, 4 k-points, spin-polarised, light settings): 3.1 min on 32 vCPUs (AMD EPYC).", "The learned potential PET-OMat, finite-difference Hessian to precondition DFT's relaxation, 2 runs (32 atoms): 11 to 12 s each on 4 vCPUs (Intel Xeon).", "VASP, PBE relaxation, 2 runs (32 atoms): 14 min (4 k-points, 4 steps) and 42 min (18 k-points, 3 steps) on 32 vCPUs.", "VASP, PBE single point with band energies (32 atoms, 9 k-points, bands at 72 k-points): 37 min on 32 vCPUs (AMD EPYC).", "Together these used 51 vCPU-hours."]}}